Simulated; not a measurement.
{"formula": "NiAsS", "space_group": "P2_13", "property": "relaxed structure and formation energy", "method": {"name": "r²SCAN", "program": "dft", "known_error": "On magnetic metals in our tests, it missed measured formation enthalpies by 0.08 eV per atom and volumes by 2% on average. Its competing phases and elements may have used any of our builds. Put on one zero, their energies agreed within 0.13 meV per atom in nine of ten, but about one magnetic run in fifty ended in another state."}, "notes": ["A learned potential took the relaxation's first steps, and DFT finished it. No distortion of lower symmetry was looked for, except any that an order of spins or orbitals brings, so the crystal may be unstable against one.", "The hull is built from a list of measured and predicted phases of these elements, in the same method. Most of those were relaxed by a learned potential and then loosely by DFT, which in a few left the potential's cell as it was.", "In our tests the cohesive energies of 22 transition metals missed by 0.4 eV per atom on average, and a compound carries its elements' errors in proportion.", "The states at the Fermi level are averaged over about 0.1 eV."], "caution": "Some of these results are doubtful; see the notes after them.", "structure": {"cell": {"a": 5.676}, "sites": [["Ni", "4a", 0.2553, 0.2553, 0.2553], ["As", "4a", 0.6311, 0.6311, 0.6311], ["S", "4a", 0.8649, 0.8649, 0.8649]], "relaxed_in": "r²SCAN", "before_relaxation": {"source": "a measured one from the Crystallography Open Database", "space_group": "P2_13", "cell": {"a": 5.689}, "sites": [["Ni", "4a", 0.2556, 0.2556, 0.2556], ["As", "4a", 0.6318, 0.6318, 0.6318], ["S", "4a", 0.8651, 0.8651, 0.8651]]}}, "values": {"formation_energy_eV_per_atom": -0.381, "energy_above_hull_meV_per_atom": 0, "cohesive_energy_eV_per_atom": 3.87, "band_gap_eV": 0.0, "states_at_fermi_level_per_eV_per_atom": 0.5, "unenhanced_sommerfeld_coefficient_mJ_per_K2_per_mol_of_atoms": 1.19, "density_g_per_cm3": 6.02, "volume_Å3_per_atom": 15.24, "magnetic_order": "ferromagnetic", "kind_of_order_is_decided_in_this_method": false, "net_moment_μB_per_formula_unit": 0.18, "dimensions_of_bonding": 3, "is_polar": false, "nearest_neighbours_Å": {"As–S": 2.3, "Ni–S": 2.35}, "neighbours": {"Ni": "3 S at 2.35 Å and 3 As at 2.39 Å [NiS₃As₃ octahedron, angles 85 to 96°]", "As": "1 S at 2.30 Å and 3 Ni at 2.39 Å", "S": "1 As at 2.30 Å and 3 Ni at 2.35 Å"}, "shortest_distances_of_other_pairs_Å": {"Ni–Ni": 3.97}, "lowest_mixture_of_other_formulas": [{"formula": "Ni3S4", "space_group": "Fd-3m", "share_of_atoms": 0.467, "formation_energy_eV_per_atom": -0.484, "structure_is_from": "the Materials Project"}, {"formula": "NiAs2", "space_group": "Pnnm", "share_of_atoms": 0.4, "formation_energy_eV_per_atom": -0.28, "structure_is_from": "the Materials Project"}, {"formula": "As4S4", "space_group": "P2_1/c", "share_of_atoms": 0.133, "formation_energy_eV_per_atom": -0.169, "structure_is_from": "the Materials Project"}], "energy_above_that_mixture_meV_per_atom": -21}, "measured": ["Measured at an unlisted temperature: a = 5.689 Å (Foecker and Jeitschko, Journal of Solid State Chemistry, 2001; COD 9012258). The relaxed volume is 0.7% smaller. In the measured cell, the relaxed fractional coordinates put every atom within 0.01 Å of its measured place.", "Measured: density 5.964 g/cm³ (gersdorffite, 299 K, X-ray diffraction).", "Measured: density 5.9 g/cm³ (gersdorffite, average for mineral).", "Measured: volume 15.34 Å³/atom (diffraction).", "Measured: volume 15.28 Å³/atom (diffraction)."], "notes_on_the_results": {"notes": ["Through its 3 S, Ni shares corners with 6 Ni (Ni–S–Ni 116°). That count leaves out As.", "The formation energy is relative to ferromagnetic fcc Ni, black As (not its usual form) and orthorhombic S₈.", "Another structure of this formula, one built by analogy in space group Pmn2_1, lies 1 meV per atom above the crystal, which counts as a tie, and its volume is about 4% larger.", "The relaxed crystal is itself among the listed phases, one from the Materials Project, and the Materials Project or the COD lists a sample in its space group.", "The magnetic order is undecided, since the lowest states are too close to rank with confidence. DFT often gives a metal weak moments that the real one lacks, so this one's may not be real."]}, "run_times": {"relaxation_and_ground_state": ["r²SCAN single point, 7 runs (12 atoms): from 12 s (250 k-points, light settings) to 55 s (432 k-points, spin-polarised) on 4 vCPUs, summing to 3.5 min.", "r²SCAN single point, 7 runs (spin-polarised): from 19 s (24 atoms, 5×5×5 k-mesh, light settings) to 46 s (24 atoms, 216 k-points) on 16 vCPUs (AMD EPYC), summing to 3.9 min.", "r²SCAN relaxation, 2 runs (12 atoms, 250 k-points, spin-polarised, 5 steps): 20 to 21 s each on 16 vCPUs (AMD EPYC).", "r²SCAN single point with band energies (12 atoms, 432 k-points, bands at 69 k-points, spin-polarised): 28 s on 16 vCPUs (AMD EPYC).", "Together these used 95 vCPU-minutes."]}}